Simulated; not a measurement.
{"formula": "Tl2SiSe3", "space_group": "P-1", "property": "Seebeck coefficient against doping and temperature", "of": {"carriers": "electrons"}, "method": {"name": "Boltzmann equation at a constant relaxation time, on HSE06's bands with spin–orbit coupling, as our own script fitted them to its levels and r²SCAN's", "program": "The DFT code and BoltzTraP2 26.3.1", "known_error": "In our only tests with gaps over 1 eV in r²SCAN, on three oxides and TiCoSb, whose gaps reach 2.2 eV, it fell short of all 14 measured coefficients, typically by a third."}, "notes": ["BoltzTraP2 interpolated the bands from 601 k-points that symmetry leaves distinct, and misses further points near the edges by about 2 meV.", "Each mass is that of one parabolic band with as many electrons and the same conductivity or Seebeck coefficient.", "The values without an axis are for grains of all orientations side by side. In so low a symmetry the axes are the conductivity's principal ones, which are found anew at each doping and temperature.", "While one sign of carrier conducts, the coefficient depends on how the relaxation time changes with energy, and not on its length. The second set of values has scattering in proportion to the density of states, which in doped crystals missed measurements by more, nearly always falling short, and sometimes had the wrong sign.", "The highest power factor is sought among the dopings of 10¹⁷ to 10²¹ per cm³ that give the coefficient the carriers' own sign, and leave the Fermi level within 0.5 eV of the gap.", "Doping only moves the Fermi level in the static crystal's bands, which is crude at 10²¹ per cm³. Phonon drag and polarons are left out, and whether the crystal can be so doped or so heated isn't calculated.", "The remaining notes are on the crystal's structure and ground state.", "The gap in r²SCAN+rVV10 is typically 20 to 30% too narrow, by our tests."], "caution": "Some of these results are doubtful; see the notes after them.", "structure": {"cell": {"a": 6.802, "b": 6.878, "c": 8.693, "alpha": 111.47, "beta": 91.04, "gamma": 112.92}, "sites": [["Tl", "2i", 0.0598, 0.3888, 0.1686], ["Tl", "2i", 0.3216, 0.2461, 0.6048], ["Si", "2i", 0.4537, 0.0681, 0.1814], ["Se", "2i", 0.1145, 0.984, 0.2299], ["Se", "2i", 0.2849, 0.7407, 0.59], ["Se", "2i", 0.4733, 0.7358, 0.9947]], "relaxed_in": "r²SCAN+rVV10", "starting_structure": "a calculated one from the Materials Project"}, "values": {"net_doping_per_cm3": [1e+18, 1e+19, 1e+20, 1e+21], "seebeck_coefficient_microvolt_per_K": {"300 K": [-552, -357, -184, -60], "600 K": [-663, -465, -272, -98], "900 K": [-709, -511, -314, -125]}, "seebeck_coefficient_with_scattering_by_density_of_states_microvolt_per_K": {"300 K": [-450, -258, -99, -32], "600 K": [-575, -378, -192, -58], "900 K": [-642, -444, -251, -86]}, "seebeck_coefficient_by_axis_microvolt_per_K": {"best conducting": {"300 K": [-543, -348, -173, -50], "600 K": [-648, -450, -257, -87], "900 K": [-694, -496, -300, -112]}, "second": {"300 K": [-570, -375, -204, -76], "600 K": [-688, -490, -297, -116], "900 K": [-732, -533, -336, -141]}, "third": {"300 K": [-559, -364, -194, -58], "600 K": [-668, -470, -276, -96], "900 K": [-711, -513, -316, -125]}}, "conductivity_over_relaxation_time_1e18_per_ohm_m_s": {"300 K": [0.053, 0.53, 4.9, 37], "600 K": [0.042, 0.42, 4.1, 32], "900 K": [0.034, 0.34, 3.3, 27]}, "conductivity_over_relaxation_time_by_axis_1e18_per_ohm_m_s": {"best conducting": {"300 K": [0.092, 0.91, 8.3, 51], "600 K": [0.066, 0.65, 6.2, 44], "900 K": [0.05, 0.5, 4.8, 37]}, "second": {"300 K": [0.036, 0.36, 3.5, 36], "600 K": [0.034, 0.34, 3.4, 32], "900 K": [0.031, 0.31, 3.1, 28]}, "third": {"300 K": [0.032, 0.32, 3.0, 24], "600 K": [0.027, 0.27, 2.6, 21], "900 K": [0.022, 0.22, 2.1, 17]}}, "undoped_seebeck_coefficient_microvolt_per_K": {"900 K": -96}, "undoped_seebeck_coefficient_with_scattering_by_density_of_states_microvolt_per_K": {"900 K": 93}, "undoped_seebeck_coefficient_by_axis_microvolt_per_K": {"best conducting": {"900 K": 186}, "second": {"900 K": -20}, "third": {"900 K": -806}}, "undoped_conductivity_over_relaxation_time_1e18_per_ohm_m_s": {"900 K": 6.7e-05}, "undoped_conductivity_over_relaxation_time_by_axis_1e18_per_ohm_m_s": {"best conducting": {"900 K": 8.9e-05}, "second": {"900 K": 7e-05}, "third": {"900 K": 4.3e-05}}, "undoped_carriers_of_each_sign_per_cm3": {"900 K": 1000000000000000.0}, "fermi_level_above_the_conduction_band_bottom_eV": {"300 K": [-0.09, -0.03, 0.04, 0.17], "600 K": [-0.26, -0.14, -0.01, 0.16], "900 K": [-0.45, -0.28, -0.09, 0.13]}, "conductivity_mass_in_electron_masses": {"300 K": [0.53, 0.53, 0.57, 0.76], "600 K": [0.67, 0.67, 0.69, 0.88], "900 K": [0.82, 0.83, 0.84, 1.0]}, "seebeck_mass_in_electron_masses": {"300 K": [1.6, 1.6, 1.8, 2.0], "600 K": [1.9, 1.9, 1.9, 1.8], "900 K": [1.8, 1.8, 1.8, 1.6]}, "highest_power_factor_over_relaxation_time_1e10_W_per_m_K2_s": {"300 K": 20, "600 K": 41, "900 K": 50}, "doping_at_that_power_factor_per_cm3": {"300 K": 3e+20, "600 K": 4e+20, "900 K": 5e+20}, "seebeck_coefficient_at_that_power_factor_microvolt_per_K": {"300 K": -120, "600 K": -166, "900 K": -184}, "gap_of_these_bands_eV": 1.95}, "ground_state": {"method": "r²SCAN+rVV10", "program": "dft", "energy_above_hull_meV_per_atom": 0, "magnetic_order": "none"}, "notes_on_the_results": {"notes": ["The bands are r²SCAN's, corrected by a fit to HSE06's own levels at 37 k-points. Near the edges the fit misses a point that is left out of it by about 3 meV, on average.", "The bands have a gap of 1.95 eV, against a gap of 1.69 eV in r²SCAN with spin–orbit coupling.", "Within 0.3 eV of their bottom, the conduction bands have minima at a point near k = (0.22, 0.03, −0.54) (2 valleys), at the zone-boundary point k = (0, 0.5, −0.5) (one valley, 0.02 eV higher), at a point near k = (0.37, −0.56, 0.1) (2 valleys, 0.06 eV higher), at Γ (one valley, 0.10 eV higher) and further off at other points. Here k is in the reciprocal axes of the conventional cell. Valleys with a barrier of under 15 meV between them count as one.", "The undoped values hang on the gap, and the coefficient above all on the assumption that electrons and holes have the same relaxation time. At 900 K the two sets disagree even in its sign, so the bands alone don't settle it. At 900 K they hold only for a perfect crystal, since a real one's defects can outnumber so few carriers. At 900 K the coefficient can be tens of μV/K off, since the sums count no state over 18 kT from the Fermi level. At 300 and 600 K the gap is too wide for the sums to give them."]}, "run_times": {"this_property": ["r²SCAN single point, 2 runs (12 atoms): 16 s (36 k-points) and 42 s (120 k-points) on 4 vCPUs (Intel Xeon).", "r²SCAN single point with band energies, 3 runs (12 atoms, 36 k-points): from 10 s (bands at 15 k-points) to 33 s (bands at 132 k-points) on 4 vCPUs, summing to 60 s.", "r²SCAN+SOC single point with band energies, 11 runs (12 atoms, 36 k-points): from 12 s (bands at 11 k-points) to 74 s (bands at 88 k-points) on 16 vCPUs, summing to 7.5 min.", "Gaussian-process model of a hybrid's correction to the bands, 3 runs: 2 to 3 s each on 4 vCPUs (AMD EPYC), summing to 7 s.", "HSE06+SOC single point with band energies, 2 runs (12 atoms, 12 k-points, light settings): 74 s (bands at 12 k-points) and 89 s (bands at 18 k-points) on 32 vCPUs (AMD EPYC).", "BoltzTraP2, band interpolation and Boltzmann transport (12 atoms, 11 bands, 601 irreducible k-points): 7 s on 4 vCPUs (AMD EPYC).", "BoltzTraP2, band interpolation and search for valleys (12 atoms, 11 bands, 601 irreducible k-points): 4 s on 4 vCPUs (AMD EPYC).", "Together these used 3.6 vCPU-hours."]}}